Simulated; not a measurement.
{"formula": "RbRaUO4", "space_group": "I4mm", "property": "band gap", "method": {"name": "HSE06, without phonons or spin–orbit coupling", "program": "dft", "known_error": "We have no test on such magnets, and in our tests on four magnetic dioxides of actinides HSE06 missed the measured gap by 0.3 eV on average."}, "notes": ["Whether the gap is direct is judged in the zone of the magnetic cell, which is twice as large as the crystal's primitive cell and folds its bands.", "Spin–orbit coupling, which is left out, splits a partly filled f shell, and may change this gap markedly.", "The remaining notes are on the crystal's structure and ground state.", "Nearly all the compounds of Ra from which the hull is built are copies of like elements' compounds, so a missing competing phase is likelier than usual.", "The ground state's moments on uranium are the spins alone, without the orbital moments that spin–orbit coupling brings. The real moments on uranium, and their order, may be quite different, or they may vanish.", "r²SCAN+U can choose the wrong magnetic order, or give one to a crystal that really has none."], "structure": {"cell": {"a": 4.426, "c": 13.788}, "sites": [["Rb", "2a", 0, 0, 0], ["Ra", "2a", 0, 0, 0.299], ["U", "2a", 0, 0, 0.6454], ["O", "2a", 0, 0, 0.4975], ["O", "2a", 0, 0, 0.796], ["O", "4b", 0, 0.5, 0.1566]], "relaxed_in": "r²SCAN+U (U = 1 eV on uranium)", "starting_structure": "a guess, made by putting other elements into a known structure and scaling its cell"}, "values": {"band_gap_eV": 3.67, "gap_type": "indirect, but nearly direct", "least_direct_gap_eV": 3.7, "band_gap_with_spin_orbit_eV": null, "sizes_of_the_largest_moments_within_atomic_spheres_μB": {"U": 0.84}}, "ground_state": {"method": "r²SCAN+U", "program": "dft", "energy_above_hull_meV_per_atom": 0, "band_gap_eV": 2.37, "band_gap_with_spin_orbit_eV": 1.96, "magnetic_order": "antiferromagnetic"}, "notes_on_the_results": {"notes": ["HSE06 with spin–orbit coupling isn't set up here for magnets. The change that the coupling makes in r²SCAN+U would leave a gap of 3.26 eV, but what it does to this partly filled shell there needn't hold in HSE06."]}, "run_times": {"this_property": ["HSE06 single point with band energies, 2 runs (14 atoms, 36 k-points, bands at 3 k-points, spin-polarised): 4.4 to 5.5 min each on 32 vCPUs (Intel Xeon).", "PBEsol+U single point, 2 runs (14 atoms, 3×3×3 k-mesh, spin-polarised): 26 to 36 s each on 4 vCPUs (Intel Xeon).", "PBEsol+U search for the lowest filling of the orbitals (14 atoms, 3×3×3 k-mesh, spin-polarised, light settings): 20 s on 4 vCPUs (Intel Xeon).", "Together these used 5.3 vCPU-hours."]}}